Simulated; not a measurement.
{"formula": "NH4ReO4", "space_group": "I4_1/a", "property": "electric field gradients and quadrupole couplings", "method": {"name": "r²SCAN+rVV10", "program": "dft", "known_error": "In our tests on 74 crystals, 83 quadrupole couplings of various elements lay typically 10% from the measured ones, and within 25% four times in five, though small ones can be far off."}, "notes": ["The gradients are for atoms at rest. Vzz is the tensor's principal value of largest size. A coupling is the size of eQVzz/h, for the isotope's tabulated quadrupole moment Q (Stone, IAEA, INDC(NDS)-0833, 2021). The gradients are calculated with harder PAW data than usual, which can change the gradients at elements other than Re by about a tenth.", "Spin–orbit coupling is left out, which can move the gradients at and beside Re. In our tests it moved some heavy elements' by next to nothing, and Bi's in Bi₂Se₃ by over half.", "Our tests had no ²H, and no ¹⁴N in a molecule. Where water or a CH₃, NH₃ or NH₄ group turns, a measured coupling is an average, and can be far smaller.", "The remaining notes are on the crystal's structure and ground state.", "In a crystal of molecules, the gap in r²SCAN+rVV10 was typically 35 to 45% narrower than by G₀W₀ in our tests."], "structure": {"origin_choice": 2, "cell": {"a": 5.965, "c": 12.152}, "sites": [["N", "4a", 0, 0.25, 0.125], ["H", "16f", 0.0478, 0.1192, 0.1747], ["Re", "4b", 0, 0.25, 0.625], ["O", "16f", 0.1293, 0.4501, 0.7062]], "relaxed_in": "r²SCAN+rVV10", "starting_structure": "a measured one, of the deuterated compound, from the Crystallography Open Database"}, "values": {"sites": {"N": {"Vzz_1e21_V_per_m2": 0.048, "asymmetry": 0.0, "isotope": "14N", "quadrupole_coupling_size_MHz": 0.024, "highest_NQR_line_MHz": 0.018}, "H": {"Vzz_1e21_V_per_m2": 2.83, "asymmetry": 0.01, "isotope": "2H", "quadrupole_coupling_size_MHz": 0.195, "highest_NQR_line_MHz": 0.147}, "Re": {"Vzz_1e21_V_per_m2": 2.1, "asymmetry": 0.0, "Vzz_axis": "along c", "isotope": "187Re", "quadrupole_coupling_size_MHz": 98.7, "highest_NQR_line_MHz": 29.6}, "O": {"Vzz_1e21_V_per_m2": 3.08, "asymmetry": 0.18, "isotope": "17O", "quadrupole_coupling_size_MHz": 1.91, "highest_NQR_line_MHz": 0.568}}}, "measured": ["The measured quadrupole coupling of its Re atoms is 110.62 MHz, for ¹⁸⁷Re, and dependent on temperature, at 291.8 K, by nuclear quadrupole and magnetic resonance, on a powder (Widdifield et al., 2011)."], "ground_state": {"method": "r²SCAN+rVV10", "program": "dft", "energy_above_hull_meV_per_atom": 0, "magnetic_order": "none"}, "notes_on_the_results": {"notes": ["By Löwdin's projections, Re's d orbitals hold 4.58 electrons, and dxy + dx²−y² − (dxz + dyz)/2 − dz² is 0.00, with z along the axis of Vzz. These counts move charge from anions to cations, so they compare only between sites with like neighbours, and to about 0.03 electron. A positive imbalance makes Vzz more positive, but uneven p orbitals, which aren't counted, often outweigh it."]}, "run_times": {"this_property": ["r²SCAN+rVV10 single point with electric field gradients (20 atoms, 200 k-points, 800 eV cutoff): 11 s on 16 vCPUs (AMD EPYC).", "r²SCAN+rVV10 single point (20 atoms, 200 k-points): 14 s on 16 vCPUs (Intel Xeon).", "Together these used 6.7 vCPU-minutes."]}}